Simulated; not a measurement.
{"formula": "NiCoP4O12", "space_group": "C2/c", "property": "altermagnetism and spin splitting", "method": {"name": "r²SCAN+U (U = 2.4 eV on Ni and 2.3 eV on Co)", "program": "dft", "known_error": "Its classing of a given order agreed with a second analysis for all 137 antiferromagnets in our tests, so it is as sure as the calculated order and structure."}, "notes": ["The remaining notes are on the crystal's structure and ground state.", "In our tests on oxides, the gap in r²SCAN with a U missed measured ones by 0.5 eV on average, and was about as often too wide as too narrow.", "r²SCAN+U can choose the wrong magnetic order, or give one to a crystal that really has none."], "structure": {"cell": {"a": 11.72, "b": 8.29, "c": 9.875, "beta": 118.26}, "sites": [["Ni", "4c", 0.25, 0.25, 0], ["Co", "4e", 0, 0.5549, 0.25], ["P", "8f", 0.0092, 0.2365, 0.4761], ["P", "8f", 0.1962, 0.0074, 0.697], ["O", "8f", 0.0346, 0.3802, 0.4079], ["O", "8f", 0.0503, 0.2547, 0.9181], ["O", "8f", 0.0766, 0.1105, 0.1561], ["O", "8f", 0.1424, 0.1409, 0.5646], ["O", "8f", 0.2025, 0.4162, 0.8249], ["O", "8f", 0.2343, 0.0773, 0.8491]], "relaxed_in": "r²SCAN+U (U = 2.4 eV on Ni and 2.3 eV on Co)", "starting_structure": "a calculated one from the Alexandria database"}, "values": {"is_altermagnet": false, "largest_spin_moment_within_a_sphere_μB": 2.64, "best_other_order_less_best_altermagnet_meV_per_magnetic_atom": -1.0}, "ground_state": {"method": "r²SCAN+U", "program": "dft", "energy_above_hull_meV_per_atom": 0, "magnetic_order": "antiferromagnetic"}, "notes_on_the_results": {"notes": ["In the calculated order, spins are parallel out to 3.23 Å, and opposed in all of the Co–Co pairs at 5.02 Å and in all of the Co–Ni pairs at 5.28 Å. The real crystal's pattern can be another.", "It isn't an altermagnet, since a translation takes one spin's atoms to the other's, which makes the two spins' bands the same at every k-point. Of the orders that were searched, the best altermagnet lies 1 meV per Ni or Co atom higher. That compares the best order of each sort on the structure and k-points of the search's rougher runs, and so leaves out what each gains by relaxing."]}}